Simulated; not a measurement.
{"formula": "Rb2Pu3OsO12", "space_group": "P-1", "property": "relaxed structure and formation energy", "method": {"name": "r²SCAN+U (U = 1 eV on Pu)", "program": "dft", "known_error": "On 18 oxides and halides of Np and Pu in our tests, each left out of the fit of its elements' energies, it missed measured formation enthalpies by 0.04 eV per atom on average, but, partly against estimated enthalpies, it put some halides 0.05 to 0.27 too low."}, "notes": ["A learned potential took the relaxation's first steps, and DFT finished it. No distortion of lower symmetry was looked for, except any that an order of spins or orbitals brings, so the crystal may be unstable against one.", "The values with spin–orbit coupling rest on a further run, with no atom moved and the spins started along c. All the others leave it out.", "The hull is built from a list of measured and predicted phases of these elements, in the same method. Most of those were relaxed by a learned potential and then loosely by DFT, which in a few left the potential's cell as it was.", "The energies of the metals with a U, and of O₂, F₂ and Cl₂, each have a shift that is fitted to measured formation enthalpies.", "The density takes Pu's mass number as 244.", "A label such as Pu1 counts that element's sites, in the structure's order.", "The formation energy is relative to bcc Rb, Pu's fitted energy, hcp Os and O₂'s fitted energy.", "Our list of phases has no other structure of this formula, so none was compared.", "The moments on plutonium are the spins alone, without the orbital moment, which opposes the spin and is usually as large or larger. The real moments on plutonium, and their order, may be quite different, or they may vanish.", "Plutonium has no stable isotope, so this crystal is radioactive.", "Its gap is called direct or indirect in the zone of the magnetic cell, which is twice as large as the crystal's primitive cell and folds its bands.", "The formation energy isn't corrected for spin–orbit coupling.", "The magnetic orders were compared without spin–orbit coupling, which is strong on Os, and can change which is lowest.", "r²SCAN+U can choose the wrong magnetic order, or give one to a crystal that really has none."], "caution": "Some of these results are doubtful; see the notes after them.", "structure": {"cell": {"a": 6.908, "b": 7.06, "c": 7.394, "alpha": 116.33, "beta": 91.31, "gamma": 115.95}, "sites": [["Rb", "2i", 0.3796, 0.7632, 0.6196], ["Pu", "1a", 0, 0, 0], ["Pu", "1b", 0, 0, 0.5], ["Pu", "1e", 0.5, 0.5, 0], ["Os", "1c", 0, 0.5, 0], ["O", "2i", 0.0304, 0.2105, 0.4021], ["O", "2i", 0.1075, 0.8368, 0.2135], ["O", "2i", 0.1647, 0.434, 0.1507], ["O", "2i", 0.2387, 0.6019, 0.9018], ["O", "2i", 0.3007, 0.1125, 0.0069], ["O", "2i", 0.3759, 0.2634, 0.7129]], "relaxed_in": "r²SCAN+U (U = 1 eV on Pu)", "before_relaxation": {"source": "a calculated one from the Alexandria database", "space_group": "R-3m", "cell": {"a": 7.787, "c": 18.571}, "sites": [["Rb", "6c", 0, 0, 0.3751], ["Pu", "9d", 0.5, 0, 0.5], ["Os", "3a", 0, 0, 0], ["O", "18h", 0.1179, 0.8821, 0.9421], ["O", "18h", 0.1288, 0.8712, 0.1928]]}}, "values": {"formation_energy_eV_per_atom": -2.435, "energy_above_hull_meV_per_atom": 78, "band_gap_eV": 0.56, "gap_is_direct": true, "least_direct_gap_eV": 0.56, "density_g_per_cm3": 7.63, "volume_Å3_per_atom": 15.55, "magnetic_order": "antiferromagnetic", "kind_of_order_is_decided_in_this_method": true, "net_moment_μB_per_formula_unit": 0.0, "band_gap_with_spin_orbit_eV": 0.51, "dimensions_of_bonding": 3, "is_polar": false, "nearest_neighbours_Å": {"Os–O": 1.8, "Pu–O": 1.86, "Rb–O": 2.8}, "neighbours": {"Rb": "9 O at 2.80 to 3.30 Å [3 more O at 3.84 to 3.87 Å]", "Pu1": "8 O (2 at 1.86 and 6 at 2.41 to 2.62 Å, the nearest two 180° apart)", "Pu2": "6 O (2 at 1.86, 2 at 2.24 and 2 at 2.38 Å, the nearest two 180° apart) [PuO₆ octahedron, uneven bonds, angles 81 to 99°]", "Pu3": "8 O (2 at 1.88 and 6 at 2.42 to 2.54 Å, the nearest two 180° apart)", "Os": "6 O (2 at 1.80, 2 at 1.90 and 2 at 1.94 Å) [OsO₆ octahedron, angles 83 to 97°]", "O1, O5 and O6": "2 Pu (1 at 1.86 to 1.88 and 1 at 2.38 to 2.62 Å) (110 to 132° apart) and 2 Rb at 2.92 to 3.30 Å", "O2": "1 Os at 1.94 Å, 2 Pu at 2.24 and 2.58 Å and 1 Rb at 3.16 Å", "O3": "1 Os at 1.90 Å, 2 Pu at 2.41 and 2.54 Å and 1 Rb at 3.04 Å", "O4": "1 Os at 1.80 Å, 1 Pu at 2.42 Å and 1 Rb at 2.80 Å"}, "shortest_distances_of_other_pairs_Å": {"Pu–Os": 3.45, "Pu–Pu": 3.7, "Rb–Pu": 3.94}, "lowest_mixture_of_other_formulas": [{"formula": "PuO2", "space_group": "Fm-3m", "share_of_atoms": 0.5, "formation_energy_eV_per_atom": -3.613, "structure_is_from": "the Materials Project"}, {"formula": "Rb2OsO5", "space_group": "P6_3/m", "share_of_atoms": 0.444, "formation_energy_eV_per_atom": -1.589, "structure_is_by_analogy": true}, {"formula": "O2", "share_of_atoms": 0.056}], "energy_above_that_mixture_meV_per_atom": 78}, "notes_on_the_results": {"notes": ["The crystal's relaxation began in space group R-3m with 18 atoms in the primitive cell, and didn't keep that symmetry.", "Through its 8 O, Pu1 shares edges with 4 Pu and 2 Os. Through its 6 O, Pu2 shares edges with 2 Pu, and corners with 2 Pu (Pu–O–Pu 132°) and 2 Os. Through its 8 O, Pu3 shares edges with 2 Pu and 2 Os, and corners with 2 Pu. Through its 6 O, Os shares edges with 4 Pu, and corners with 2 Pu. That count leaves out Rb.", "Occupations of the f shells' natural orbitals, out of 1 for each spin, with U = 1 eV on Pu: Pu2, majority 0.99, 0.98, 0.97, 0.62, 0.25, 0.24, 0.09 and minority 0.42, 0.17, 0.16, 0.07, 0.05, 0.02, 0.00; Pu1, majority 0.99 × 3, 0.61, 0.24, 0.23, 0.10 and minority 0.42, 0.16, 0.15, 0.08, 0.02 × 2, 0.01; Pu3, majority 0.99 × 2, 0.98, 0.60, 0.25, 0.21, 0.12 and minority 0.37, 0.16, 0.15, 0.09, 0.03, 0.02 × 2. These 5f orbitals are found without spin–orbit coupling, which would mix them, so the real states are combinations of them.", "The electrons with a U may settle in several states, and this is the lowest that a search found in this cell. The orbitals with a U have less symmetry than the starting structure, and the atoms were free to follow. An order of f orbitals can distort a crystal far more here than it really does.", "Spin–orbit coupling changes the gap by at most a third, and on average narrows the direct gaps by under a third of the least one, so the bands are taken not to be inverted by it. Its band edges weren't searched for again with spin–orbit coupling, so its gap with that may be too wide.", "The crystal has moments on Os, which has no U, and in our tests on such compounds the gap in r²SCAN+U was typically a third of HSE06's."]}, "run_times": {"relaxation_and_ground_state": ["The learned potential PET-OMat, first guess at the structure, which DFT may not use (18 atoms): 9 s on 4 vCPUs (AMD EPYC).", "r²SCAN+U single point, 9 runs (18 atoms): from 84 s to 14 min (both of those: 3×3×3 k-mesh, spin-polarised) on 4 vCPUs (Intel Xeon), summing to 68 min.", "r²SCAN+U single point, 50 runs (spin-polarised): from 32 s (36 atoms, 12 k-points, light settings) to 9.0 min (36 atoms, 72 k-points) on 16 vCPUs, summing to 2.2 h.", "r²SCAN+U search for the lowest filling of the orbitals, 3 runs (spin-polarised, light settings): from 2.3 min (18 atoms, 12 k-points) to 16 min (18 atoms, 2×2×2 k-mesh) on 4 vCPUs (Intel Xeon), summing to 26 min.", "r²SCAN+U relaxation, unconverged (18 atoms, 5×5×5 k-mesh, spin-polarised, 40 steps): 86 min on 16 vCPUs (Intel Xeon).", "r²SCAN+U relaxation, 5 runs (spin-polarised): from 2.5 min (18 atoms, 80 k-points, 2 steps) to 39 min (18 atoms, 150 k-points, 21 steps) on 16 vCPUs, summing to 1.7 h.", "r²SCAN+U single point with band energies, 3 runs (36 atoms, spin-polarised): from 3.2 min (24 k-points, bands at 13 k-points) to 12 min (72 k-points, bands at 145 k-points) on 16 vCPUs (Intel Xeon), summing to 22 min.", "r²SCAN+U+SOC single point with band energies (36 atoms, 24 k-points, bands at 13 k-points): 30 min on 16 vCPUs (Intel Xeon).", "Together these used 106 vCPU-hours."]}}